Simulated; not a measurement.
{"series": "On the (111) face of a fluorite difluoride, a metal atom takes 2 CH₃ in exchange for the surface's halide", "what_changes": "the compound", "about": "These values are gathered from the members' own records, and the series may have further members that aren't given here. A pair of members is compared in the methods that have both. The methods disagree on it if two put it in opposite orders, each by more than any stated margin, and it's otherwise too close to tell if one is within that margin. Signs are counted likewise. A percentage is null where the mean size is within the margin. Agreement between methods doesn't show that they're right.", "quantities": [{"quantity": "the energy to take up the last ligand from its acid, in eV", "methods_and_checks": ["A model of a step in thermal atomic layer etching. Materials and reagents are varied systematically, so this pair needn't be a known or workable etch. Each value is the energy of its equation's right side less the left, so a large positive one is a very unfavourable step. What isn't in square brackets is a gas. Each gas is the one written molecule, though some would condense or form dimers, as those of Al and Ga do strongly. Plane-wave PAW DFT, with no zero-point terms. Learned potentials proposed the structures, r²SCAN+rVV10 converged them, and any other method is a single point on those. RPBE has no dispersion term, so can put a state that dispersion binds, as it does a large adsorbed molecule, far too high. This sort missed our check against the temperatures at which chlorosilanes and TiCl₄ begin to etch fluoride powders, which tests only an order. Over 17 cases, the energy of an atom's whole removal from one flat face in r²SCAN+rVV10 put 28 of 38 like pairs (74%) in the measured order, where the mark was 75% and chance gives 50%. Those cases rest on seven slabs, and no other ligand or sort of surface was tested. With two or more ligands on the atom, one search alone can miss a far lower form. "], "members": [{"member": "BaF₂", "note": "[Ba with 1 CH₃] + CH₄ → [Ba with 2 CH₃] + HF. With 2 CH₃, a form with a ligand on a neighbouring atom may lie lower.", "r²SCAN+rVV10": 3.19, "HSE06-D3(BJ)": 3.04, "rev-vdW-DF2": 3.13, "RPBE": 3.23, "ωB97M-V": 3.11}, {"member": "CaF₂", "note": "[Ca with 1 CH₃] + CH₄ → [Ca with 2 CH₃] + HF. With 2 CH₃, a form with a ligand on a neighbouring atom may lie lower.", "r²SCAN+rVV10": 3.23, "HSE06-D3(BJ)": 3.07, "rev-vdW-DF2": 3.16, "RPBE": 3.25, "ωB97M-V": 3.15}, {"member": "CdF₂", "note": "[Cd with 1 CH₃] + CH₄ → [Cd with 2 CH₃] + HF. With 2 CH₃, a ligand is mainly bonded to a neighbouring Cd atom. By a learned potential, the surface with 2 CH₃ on its Cd atom and 2 F fewer is metastable by about 3.8 eV.", "r²SCAN+rVV10": 2.53, "HSE06-D3(BJ)": 2.16, "rev-vdW-DF2": 2.02, "RPBE": 1.69, "ωB97M-V": 2.55}, {"member": "PbF₂", "note": "[Pb with 1 CH₃] + CH₄ → [Pb with 2 CH₃] + HF. With 1 CH₃, 4 of the surface's own F have gone to new sites, and that state's energy includes this, on which the methods can differ much. With 2 CH₃, 1 of the surface's own F has gone to a new site, and that state's energy includes this, on which the methods can differ much. With a first anionic ligand this site rebuilds locally, which in three cases gained only 0.1 to 0.2 eV in r²SCAN+rVV10. The other methods probably differ mostly over that, and not over the exchange. The vacancy rebuilds likewise. The whole face can rebuild to a lower form. Its own record lists a doubt.", "r²SCAN+rVV10": 2.59, "HSE06-D3(BJ)": 2.06, "ωB97M-V": 2.51}, {"member": "SrF₂", "note": "[Sr with 1 CH₃] + CH₄ → [Sr with 2 CH₃] + HF. With 2 CH₃, a form with a ligand on a neighbouring atom may lie lower.", "r²SCAN+rVV10": 3.22, "HSE06-D3(BJ)": 3.07, "rev-vdW-DF2": 3.16, "RPBE": 3.25, "ωB97M-V": 3.14}]}, {"quantity": "the energy for the atom to leave with its ligands, in eV", "methods_and_checks": ["A model of a step in thermal atomic layer etching. Materials and reagents are varied systematically, so this pair needn't be a known or workable etch. Each value is the energy of its equation's right side less the left, so a large positive one is a very unfavourable step. What isn't in square brackets is a gas. Each gas is the one written molecule, though some would condense or form dimers, as those of Al and Ga do strongly. Plane-wave PAW DFT, with no zero-point terms. Learned potentials proposed the structures, r²SCAN+rVV10 converged them, and any other method is a single point on those. RPBE has no dispersion term, so can put a state that dispersion binds, as it does a large adsorbed molecule, far too high. This sort missed our check against the temperatures at which chlorosilanes and TiCl₄ begin to etch fluoride powders, which tests only an order. Over 17 cases, the energy of an atom's whole removal from one flat face in r²SCAN+rVV10 put 28 of 38 like pairs (74%) in the measured order, where the mark was 75% and chance gives 50%. Those cases rest on seven slabs, and no other ligand or sort of surface was tested. With two or more ligands on the atom, one search alone can miss a far lower form. "], "members": [{"member": "BaF₂", "note": "[Ba with 2 CH₃] → [vacancy] + Ba(CH₃)₂. With 2 CH₃, a form with a ligand on a neighbouring atom may lie lower.", "r²SCAN+rVV10": 5.44, "HSE06-D3(BJ)": 5.38, "rev-vdW-DF2": 4.93, "RPBE": 3.47, "ωB97M-V": 5.73}, {"member": "CaF₂", "note": "[Ca with 2 CH₃] → [vacancy] + Ca(CH₃)₂. With 2 CH₃, a form with a ligand on a neighbouring atom may lie lower.", "r²SCAN+rVV10": 5.73, "HSE06-D3(BJ)": 5.67, "rev-vdW-DF2": 5.09, "RPBE": 3.67, "ωB97M-V": 5.76}, {"member": "CdF₂", "note": "[Cd with 2 CH₃] → [vacancy] + Cd(CH₃)₂. With 2 CH₃, a ligand is mainly bonded to a neighbouring Cd atom. By a learned potential, the surface with 2 CH₃ on its Cd atom and 2 F fewer is metastable by about 3.8 eV.", "r²SCAN+rVV10": 1.61, "HSE06-D3(BJ)": 1.39, "rev-vdW-DF2": 1.23, "RPBE": 0.13, "ωB97M-V": 1.42}, {"member": "PbF₂", "note": "[Pb with 2 CH₃] → [vacancy] + Pb(CH₃)₂. With 2 CH₃, 1 of the surface's own F has gone to a new site, and that state's energy includes this, on which the methods can differ much. With a first anionic ligand this site rebuilds locally, which in three cases gained only 0.1 to 0.2 eV in r²SCAN+rVV10. The other methods probably differ mostly over that, and not over the exchange. The vacancy rebuilds likewise. The whole face can rebuild to a lower form. Its own record lists a doubt.", "r²SCAN+rVV10": 1.07, "ωB97M-V": 1.02}, {"member": "SrF₂", "note": "[Sr with 2 CH₃] → [vacancy] + Sr(CH₃)₂. With 2 CH₃, a form with a ligand on a neighbouring atom may lie lower.", "r²SCAN+rVV10": 6.02, "HSE06-D3(BJ)": 5.92, "rev-vdW-DF2": 5.39, "RPBE": 3.98, "ωB97M-V": 6.11}]}, {"quantity": "the energy of the whole removal from this site, in eV", "methods_and_checks": ["A model of a step in thermal atomic layer etching. Materials and reagents are varied systematically, so this pair needn't be a known or workable etch. Each value is the energy of its equation's right side less the left, so a large positive one is a very unfavourable step. What isn't in square brackets is a gas. Each gas is the one written molecule, though some would condense or form dimers, as those of Al and Ga do strongly. Plane-wave PAW DFT, with no zero-point terms. Learned potentials proposed the structures, r²SCAN+rVV10 converged them, and any other method is a single point on those. RPBE has no dispersion term, so can put a state that dispersion binds, as it does a large adsorbed molecule, far too high. This sort missed our check against the temperatures at which chlorosilanes and TiCl₄ begin to etch fluoride powders, which tests only an order. Over 17 cases, the energy of an atom's whole removal from one flat face in r²SCAN+rVV10 put 28 of 38 like pairs (74%) in the measured order, where the mark was 75% and chance gives 50%. Those cases rest on seven slabs, and no other ligand or sort of surface was tested. With two or more ligands on the atom, one search alone can miss a far lower form. "], "members": [{"member": "BaF₂", "note": "[surface] + 2 CH₄ → [vacancy] + Ba(CH₃)₂ + 2 HF.", "r²SCAN+rVV10": 11.81, "HSE06-D3(BJ)": 11.45, "rev-vdW-DF2": 11.19, "RPBE": 9.91, "ωB97M-V": 11.95}, {"member": "CaF₂", "note": "[surface] + 2 CH₄ → [vacancy] + Ca(CH₃)₂ + 2 HF.", "r²SCAN+rVV10": 12.17, "HSE06-D3(BJ)": 11.8, "rev-vdW-DF2": 11.4, "RPBE": 10.13, "ωB97M-V": 12.06}, {"member": "CdF₂", "note": "[surface] + 2 CH₄ → [vacancy] + Cd(CH₃)₂ + 2 HF.", "r²SCAN+rVV10": 6.28, "HSE06-D3(BJ)": 5.46, "rev-vdW-DF2": 5.14, "RPBE": 3.86, "ωB97M-V": 6.1}, {"member": "PbF₂", "note": "[surface] + 2 CH₄ → [vacancy] + Pb(CH₃)₂ + 2 HF. With a first anionic ligand this site rebuilds locally, which in three cases gained only 0.1 to 0.2 eV in r²SCAN+rVV10. The other methods probably differ mostly over that, and not over the exchange. The vacancy rebuilds likewise. The whole face can rebuild to a lower form. Its own record lists a doubt.", "r²SCAN+rVV10": 5.95, "HSE06-D3(BJ)": 6.0, "rev-vdW-DF2": 6.38, "RPBE": 6.02, "ωB97M-V": 5.81}, {"member": "SrF₂", "note": "[surface] + 2 CH₄ → [vacancy] + Sr(CH₃)₂ + 2 HF.", "r²SCAN+rVV10": 12.45, "HSE06-D3(BJ)": 12.05, "rev-vdW-DF2": 11.7, "RPBE": 10.45, "ωB97M-V": 12.38}], "agreement": {"margin": 0.03, "all methods but RPBE": {"on_each_member's_sign": {"agree": 5, "disagree": 0}, "on_each_pair's_order": {"agree": 9, "disagree": 1}}, "all methods": {"on_each_member's_sign": {"agree": 5, "disagree": 0}, "on_each_pair's_order": {"agree": 9, "disagree": 1}}, "HSE06-D3(BJ) against r²SCAN+rVV10": {"on_each_member's_sign": {"agree": 5, "disagree": 0}, "on_each_pair's_order": {"agree": 9, "disagree": 1}, "mean_difference": -0.38, "mean_absolute_difference_as_percent_of_the_mean_size": 4.1, "mean_absolute_difference_in_changes_between_members_as_percent_of_their_mean_size": 9.4}, "rev-vdW-DF2 against r²SCAN+rVV10": {"on_each_member's_sign": {"agree": 5, "disagree": 0}, "on_each_pair's_order": {"agree": 9, "disagree": 1}, "mean_difference": -0.57, "mean_absolute_difference_as_percent_of_the_mean_size": 7.6, "mean_absolute_difference_in_changes_between_members_as_percent_of_their_mean_size": 17.4}, "ωB97M-V against r²SCAN+rVV10": {"on_each_member's_sign": {"agree": 5, "disagree": 0}, "on_each_pair's_order": {"agree": 10, "disagree": 0}, "mean_difference": -0.072, "mean_absolute_difference_as_percent_of_the_mean_size": 1.3, "mean_absolute_difference_in_changes_between_members_as_percent_of_their_mean_size": 3.8}, "RPBE against r²SCAN+rVV10": {"on_each_member's_sign": {"agree": 5, "disagree": 0}, "on_each_pair's_order": {"agree": 9, "disagree": 1}, "mean_difference": -1.66, "mean_absolute_difference_as_percent_of_the_mean_size": 17.3, "mean_absolute_difference_in_changes_between_members_as_percent_of_their_mean_size": 27.1}}}, {"quantity": "the energy of the whole removal from the bulk crystal, in eV", "methods_and_checks": ["A model of a step in thermal atomic layer etching. Materials and reagents are varied systematically, so this pair needn't be a known or workable etch. Each value is the energy of its equation's right side less the left, so a large positive one is a very unfavourable step. What isn't in square brackets is a gas. Each gas is the one written molecule, though some would condense or form dimers, as those of Al and Ga do strongly. Plane-wave PAW DFT, with no zero-point terms. Learned potentials proposed the structures, r²SCAN+rVV10 converged them, and any other method is a single point on those. RPBE has no dispersion term, so can put a state that dispersion binds, as it does a large adsorbed molecule, far too high. This sort missed our check against the temperatures at which chlorosilanes and TiCl₄ begin to etch fluoride powders, which tests only an order. Over 17 cases, the energy of an atom's whole removal from one flat face in r²SCAN+rVV10 put 28 of 38 like pairs (74%) in the measured order, where the mark was 75% and chance gives 50%. Those cases rest on seven slabs, and no other ligand or sort of surface was tested. With two or more ligands on the atom, one search alone can miss a far lower form. "], "members": [{"member": "BaF₂", "note": "[Ba's share of the crystal] + 2 CH₄ → Ba(CH₃)₂ + 2 HF.", "r²SCAN+rVV10": 9.86, "HSE06-D3(BJ)": 9.6, "rev-vdW-DF2": 9.38, "RPBE": 8.4, "ωB97M-V": 9.9}, {"member": "CaF₂", "note": "[Ca's share of the crystal] + 2 CH₄ → Ca(CH₃)₂ + 2 HF.", "r²SCAN+rVV10": 10.23, "HSE06-D3(BJ)": 9.91, "rev-vdW-DF2": 9.6, "RPBE": 8.58, "ωB97M-V": 10.0}, {"member": "CdF₂", "note": "[Cd's share of the crystal] + 2 CH₄ → Cd(CH₃)₂ + 2 HF.", "r²SCAN+rVV10": 4.81, "HSE06-D3(BJ)": 4.19, "rev-vdW-DF2": 3.89, "RPBE": 2.95, "ωB97M-V": 4.58}, {"member": "PbF₂", "note": "[Pb's share of the crystal] + 2 CH₄ → Pb(CH₃)₂ + 2 HF. Its own record lists a doubt.", "r²SCAN+rVV10": 5.69, "HSE06-D3(BJ)": 5.25, "rev-vdW-DF2": 5.35, "RPBE": 4.49, "ωB97M-V": 5.44}, {"member": "SrF₂", "note": "[Sr's share of the crystal] + 2 CH₄ → Sr(CH₃)₂ + 2 HF.", "r²SCAN+rVV10": 10.29, "HSE06-D3(BJ)": 9.98, "rev-vdW-DF2": 9.68, "RPBE": 8.69, "ωB97M-V": 10.14}], "agreement": {"margin": 0.03, "all methods but RPBE": {"on_each_member's_sign": {"agree": 5, "disagree": 0}, "on_each_pair's_order": {"agree": 10, "disagree": 0}}, "all methods": {"on_each_member's_sign": {"agree": 5, "disagree": 0}, "on_each_pair's_order": {"agree": 10, "disagree": 0}}, "HSE06-D3(BJ) against r²SCAN+rVV10": {"on_each_member's_sign": {"agree": 5, "disagree": 0}, "on_each_pair's_order": {"agree": 10, "disagree": 0}, "mean_difference": -0.39, "mean_absolute_difference_as_percent_of_the_mean_size": 4.8, "mean_absolute_difference_in_changes_between_members_as_percent_of_their_mean_size": 5.5}, "rev-vdW-DF2 against r²SCAN+rVV10": {"on_each_member's_sign": {"agree": 5, "disagree": 0}, "on_each_pair's_order": {"agree": 10, "disagree": 0}, "mean_difference": -0.596, "mean_absolute_difference_as_percent_of_the_mean_size": 7.3, "mean_absolute_difference_in_changes_between_members_as_percent_of_their_mean_size": 8.5}, "ωB97M-V against r²SCAN+rVV10": {"on_each_member's_sign": {"agree": 5, "disagree": 0}, "on_each_pair's_order": {"agree": 10, "disagree": 0}, "mean_difference": -0.164, "mean_absolute_difference_as_percent_of_the_mean_size": 2.2, "mean_absolute_difference_in_changes_between_members_as_percent_of_their_mean_size": 4.3}, "RPBE against r²SCAN+rVV10": {"on_each_member's_sign": {"agree": 5, "disagree": 0}, "on_each_pair's_order": {"agree": 10, "disagree": 0}, "mean_difference": -1.55, "mean_absolute_difference_as_percent_of_the_mean_size": 19.0, "mean_absolute_difference_in_changes_between_members_as_percent_of_their_mean_size": 9.7}}}, {"quantity": "the energy to take up the last ligand from another reagent, in eV", "methods_and_checks": ["A model of a step in thermal atomic layer etching. Materials and reagents are varied systematically, so this pair needn't be a known or workable etch. Each value is the energy of its equation's right side less the left, so a large positive one is a very unfavourable step. What isn't in square brackets is a gas. Each gas is the one written molecule, though some would condense or form dimers, as those of Al and Ga do strongly. Plane-wave PAW DFT, with no zero-point terms. Learned potentials proposed the structures, r²SCAN+rVV10 converged them, and any other method is a single point on those. RPBE has no dispersion term, so can put a state that dispersion binds, as it does a large adsorbed molecule, far too high. This sort missed our check against the temperatures at which chlorosilanes and TiCl₄ begin to etch fluoride powders, which tests only an order. Over 17 cases, the energy of an atom's whole removal from one flat face in r²SCAN+rVV10 put 28 of 38 like pairs (74%) in the measured order, where the mark was 75% and chance gives 50%. Those cases rest on seven slabs, and no other ligand or sort of surface was tested. With two or more ligands on the atom, one search alone can miss a far lower form. "], "members": [{"member": "BaF₂", "note": "[Ba with 1 CH₃] + Al(CH₃)₃ → [Ba with 2 CH₃] + AlF(CH₃)₂. With 2 CH₃, a form with a ligand on a neighbouring atom may lie lower.", "r²SCAN+rVV10": 1.02, "HSE06-D3(BJ)": 1.0, "rev-vdW-DF2": 1.03, "RPBE": 1.17, "ωB97M-V": 0.99}, {"member": "CaF₂", "note": "[Ca with 1 CH₃] + Al(CH₃)₃ → [Ca with 2 CH₃] + AlF(CH₃)₂. With 2 CH₃, a form with a ligand on a neighbouring atom may lie lower.", "r²SCAN+rVV10": 1.06, "HSE06-D3(BJ)": 1.03, "rev-vdW-DF2": 1.05, "RPBE": 1.19, "ωB97M-V": 1.04}, {"member": "CdF₂", "note": "[Cd with 1 CH₃] + Al(CH₃)₃ → [Cd with 2 CH₃] + AlF(CH₃)₂. With 2 CH₃, a ligand is mainly bonded to a neighbouring Cd atom. By a learned potential, the surface with 2 CH₃ on its Cd atom and 2 F fewer is metastable by about 3.8 eV.", "r²SCAN+rVV10": 0.36, "HSE06-D3(BJ)": 0.12, "rev-vdW-DF2": -0.09, "RPBE": -0.37, "ωB97M-V": 0.43}, {"member": "PbF₂", "note": "[Pb with 1 CH₃] + Al(CH₃)₃ → [Pb with 2 CH₃] + AlF(CH₃)₂. With 1 CH₃, 4 of the surface's own F have gone to new sites, and that state's energy includes this, on which the methods can differ much. With 2 CH₃, 1 of the surface's own F has gone to a new site, and that state's energy includes this, on which the methods can differ much. With a first anionic ligand this site rebuilds locally, which in three cases gained only 0.1 to 0.2 eV in r²SCAN+rVV10. The other methods probably differ mostly over that, and not over the exchange. The vacancy rebuilds likewise. The whole face can rebuild to a lower form. Its own record lists a doubt.", "r²SCAN+rVV10": 0.42, "HSE06-D3(BJ)": 0.02, "rev-vdW-DF2": 0.05, "ωB97M-V": 0.39}, {"member": "SrF₂", "note": "[Sr with 1 CH₃] + Al(CH₃)₃ → [Sr with 2 CH₃] + AlF(CH₃)₂. With 2 CH₃, a form with a ligand on a neighbouring atom may lie lower.", "r²SCAN+rVV10": 1.05, "HSE06-D3(BJ)": 1.03, "rev-vdW-DF2": 1.06, "RPBE": 1.19, "ωB97M-V": 1.03}]}, {"quantity": "the energy of the whole removal from this site by that reagent, in eV", "methods_and_checks": ["A model of a step in thermal atomic layer etching. Materials and reagents are varied systematically, so this pair needn't be a known or workable etch. Each value is the energy of its equation's right side less the left, so a large positive one is a very unfavourable step. What isn't in square brackets is a gas. Each gas is the one written molecule, though some would condense or form dimers, as those of Al and Ga do strongly. Plane-wave PAW DFT, with no zero-point terms. Learned potentials proposed the structures, r²SCAN+rVV10 converged them, and any other method is a single point on those. RPBE has no dispersion term, so can put a state that dispersion binds, as it does a large adsorbed molecule, far too high. This sort missed our check against the temperatures at which chlorosilanes and TiCl₄ begin to etch fluoride powders, which tests only an order. Over 17 cases, the energy of an atom's whole removal from one flat face in r²SCAN+rVV10 put 28 of 38 like pairs (74%) in the measured order, where the mark was 75% and chance gives 50%. Those cases rest on seven slabs, and no other ligand or sort of surface was tested. With two or more ligands on the atom, one search alone can miss a far lower form. "], "members": [{"member": "BaF₂", "note": "[surface] + 2 Al(CH₃)₃ → [vacancy] + Ba(CH₃)₂ + 2 AlF(CH₃)₂.", "r²SCAN+rVV10": 7.47, "HSE06-D3(BJ)": 7.37, "rev-vdW-DF2": 6.98, "RPBE": 5.79, "ωB97M-V": 7.71}, {"member": "CaF₂", "note": "[surface] + 2 Al(CH₃)₃ → [vacancy] + Ca(CH₃)₂ + 2 AlF(CH₃)₂.", "r²SCAN+rVV10": 7.83, "HSE06-D3(BJ)": 7.72, "rev-vdW-DF2": 7.19, "RPBE": 6.01, "ωB97M-V": 7.83}, {"member": "CdF₂", "note": "[surface] + 2 Al(CH₃)₃ → [vacancy] + Cd(CH₃)₂ + 2 AlF(CH₃)₂.", "r²SCAN+rVV10": 1.94, "HSE06-D3(BJ)": 1.38, "rev-vdW-DF2": 0.94, "RPBE": -0.26, "ωB97M-V": 1.86}, {"member": "PbF₂", "note": "[surface] + 2 Al(CH₃)₃ → [vacancy] + Pb(CH₃)₂ + 2 AlF(CH₃)₂. With a first anionic ligand this site rebuilds locally, which in three cases gained only 0.1 to 0.2 eV in r²SCAN+rVV10. The other methods probably differ mostly over that, and not over the exchange. The vacancy rebuilds likewise. The whole face can rebuild to a lower form. Its own record lists a doubt.", "r²SCAN+rVV10": 1.61, "HSE06-D3(BJ)": 1.92, "rev-vdW-DF2": 2.17, "RPBE": 1.9, "ωB97M-V": 1.58}, {"member": "SrF₂", "note": "[surface] + 2 Al(CH₃)₃ → [vacancy] + Sr(CH₃)₂ + 2 AlF(CH₃)₂.", "r²SCAN+rVV10": 8.11, "HSE06-D3(BJ)": 7.97, "rev-vdW-DF2": 7.49, "RPBE": 6.33, "ωB97M-V": 8.15}], "agreement": {"margin": 0.03, "all methods but RPBE": {"on_each_member's_sign": {"agree": 5, "disagree": 0}, "on_each_pair's_order": {"agree": 9, "disagree": 1}}, "all methods": {"on_each_member's_sign": {"agree": 4, "disagree": 1}, "on_each_pair's_order": {"agree": 9, "disagree": 1}}, "HSE06-D3(BJ) against r²SCAN+rVV10": {"on_each_member's_sign": {"agree": 5, "disagree": 0}, "on_each_pair's_order": {"agree": 9, "disagree": 1}, "mean_difference": -0.12, "mean_absolute_difference_as_percent_of_the_mean_size": 4.5, "mean_absolute_difference_in_changes_between_members_as_percent_of_their_mean_size": 9.4}, "rev-vdW-DF2 against r²SCAN+rVV10": {"on_each_member's_sign": {"agree": 5, "disagree": 0}, "on_each_pair's_order": {"agree": 9, "disagree": 1}, "mean_difference": -0.438, "mean_absolute_difference_as_percent_of_the_mean_size": 12.3, "mean_absolute_difference_in_changes_between_members_as_percent_of_their_mean_size": 17.3}, "ωB97M-V against r²SCAN+rVV10": {"on_each_member's_sign": {"agree": 5, "disagree": 0}, "on_each_pair's_order": {"agree": 10, "disagree": 0}, "mean_difference": 0.034, "mean_absolute_difference_as_percent_of_the_mean_size": 1.4, "mean_absolute_difference_in_changes_between_members_as_percent_of_their_mean_size": 3.8}, "RPBE against r²SCAN+rVV10": {"on_each_member's_sign": {"agree": 4, "disagree": 1}, "on_each_pair's_order": {"agree": 9, "disagree": 1}, "mean_difference": -1.44, "mean_absolute_difference_as_percent_of_the_mean_size": 28.8, "mean_absolute_difference_in_changes_between_members_as_percent_of_their_mean_size": 27.1}}}]}